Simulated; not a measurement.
{"formula": "Ca2V3O8", "space_group": "C2/m", "property": "band gap and magnetic moments under pressure", "method": {"name": "r²SCAN+U (U = 1 eV on V), from cells of slightly less and more volume with the shape and atoms relaxed, at 0 K", "program": "dft", "known_error": "In our tests of r²SCAN on nine mostly stiff crystals without moments, the gap's dE/d ln V was on average 1.0 eV from the measured one and its dE/dP 7 meV per GPa, though a soft crystal's error per GPa can be many times that, and those tests say nothing of a magnet's slopes."}, "notes": ["The remaining notes are on the crystal's structure and ground state.", "r²SCAN+U can choose the wrong magnetic order, or give one to a crystal that really has none.", "A U can give moments to a compound with one d electron that really has none, as it does the metal SrVO₃, and VO₂, whose ions really pair."], "caution": "The crystal's structure or ground state is in some doubt; see the notes after the results.", "structure": {"cell": {"a": 11.136, "b": 6.189, "c": 4.872, "beta": 111.26}, "sites": [["Ca", "4i", 0.2758, 0, 0.8403], ["V", "2a", 0, 0, 0], ["V", "4h", 0, 0.2707, 0.5], ["O", "4i", 0.0996, 0, 0.3934], ["O", "4i", 0.3975, 0, 0.5455], ["O", "8j", 0.1039, 0.2183, 0.8866]], "relaxed_in": "r²SCAN+U (U = 1 eV on V)", "starting_structure": "a calculated one from the Materials Project"}, "values": {"gap_slope_with_pressure_meV_per_GPa": -18.5, "gap_slope_with_log_volume_eV": 2.41, "least_direct_gap_slope_with_log_volume_eV": 2.48, "log_moment_slope_with_log_volume": 0.33, "hydrostatic_bulk_modulus_GPa": 130}, "ground_state": {"method": "r²SCAN+U", "program": "dft", "energy_above_hull_meV_per_atom": 23, "band_gap_eV": 0.96, "magnetic_order": "ferromagnetic", "kind_of_order_is_decided_in_this_method": false}, "notes_on_the_results": {"notes": ["With 2% less and more volume (steps of 0.02 in ln V), and the shape and atoms relaxed, in the same magnetic order, the pressure changes by +2.72 and −2.49 GPa, which is a bulk modulus of 130 GPa. Each 1% of volume changes a by 0.42%, b by 0.36% and c by 0.24%, and the angles too.", "The r²SCAN+U gap changes by −46 meV when squeezed and by +50 meV when stretched, so dE/d ln V is 2.41 eV and dE/dP is −18.5 meV per GPa.", "The least direct gap changes by −48 meV when squeezed and by +51 meV when stretched, so its dE/d ln V is 2.48 eV and its dE/dP is −19.1 meV per GPa.", "The integral of the spin density's size, which is 0.27 μB per atom, changes by −0.65% when squeezed and by +0.67% when stretched, so d ln m/d ln V is 0.33. The net moment doesn't change.", "The remaining notes are on the crystal's structure and ground state.", "The magnetic order is undecided, since the lowest states are too close to rank with confidence.", "The gap depends on the order: in r²SCAN+U and on the same k-points, another state, with opposed spins and no net moment, has a gap that is 0.08 eV wider."]}, "run_times": {"this_property": ["r²SCAN+U relaxation in a fixed cell, 7 runs (13 atoms, 252 k-points, spin-polarised): from 19 s (2 steps) to 39 s (5 steps) on 16 vCPUs (AMD EPYC), summing to 3.1 min.", "r²SCAN+U single point with band energies, 3 runs (13 atoms, 252 k-points, spin-polarised): from 16 s (bands at 79 k-points) to 19 s (bands at 80 k-points) on 16 vCPUs (AMD EPYC), summing to 52 s.", "Together these used 64 vCPU-minutes."]}}